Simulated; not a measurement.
{"formula": "TaOBr2Cl", "space_group": "C2/m", "property": "band gap", "method": {"name": "HSE06, without phonons or spin–orbit coupling, but for the values that name the coupling", "program": "dft", "known_error": "In our tests on 25 oxides of early transition metals to which it gave 2 to 4 eV, HSE06 missed the measured gap, mostly an edge of absorption, by 0.4 eV on average, and was usually too wide."}, "notes": ["HSE06's band edges were sought on its k-mesh, at points where the ground state's bands lie at or near their edges, and where its own levels pointed to a narrower gap. So a place that symmetry doesn't fix is usually taken from those bands, and is only rough.", "The change that spin–orbit coupling makes to the gap is from HSE06 made self-consistent with it.", "Coordinates of k are in the reciprocal axes of the conventional cell."], "values": {"band_gap_eV": 3.46, "gap_type": "indirect, but nearly direct", "valence_top_at": "near k = (0.53, 0, −0.16)", "conduction_bottom_at": "Γ", "least_direct_gap_eV": 3.47, "least_direct_gap_at": "Γ", "band_gap_with_spin_orbit_eV": 3.32, "gap_type_with_spin_orbit": "direct, or nearly so", "least_direct_gap_with_spin_orbit_eV": 3.32}, "structure": {"cell": {"a": 13.228, "b": 3.804, "c": 11.538, "beta": 121.75}, "sites": [["Ta", "4i", 0.132, 0, 0.2016], ["O", "4i", 0.3808, 0, 0.8197], ["Br", "4i", 0.1081, 0, 0.9543], ["Br", "4i", 0.3469, 0, 0.31], ["Cl", "4i", 0.1157, 0, 0.3885]], "relaxed_in": "r²SCAN+rVV10", "starting_structure": "a calculated one from the Open Quantum Materials Database"}, "ground_state": {"method": "r²SCAN+rVV10", "program": "dft", "energy_above_hull_meV_per_atom": 2, "band_gap_eV": 2.72, "band_gap_with_spin_orbit_eV": 2.58, "magnetic_order": "none"}, "notes_on_the_results": {"notes": ["At their nearest, the two edges' k-points lie 0.26 Å⁻¹ apart."]}, "run_times": {"this_property": ["HSE06 single point with band energies, 3 runs (10 atoms): from 10 s (36 k-points, bands at 1 k-point) to 16 s (36 k-points, bands at 3 k-points) on 16 vCPUs (Intel Xeon), summing to 36 s.", "HSE06+SOC single point with band energies (10 atoms, 24 k-points, bands at 2 k-points): 86 s on 16 vCPUs (Intel Xeon).", "Together these used 33 vCPU-minutes."]}}